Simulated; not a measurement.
{"series": "added X (12.8 per nm², or 14/9 for each (1×1) cell of the unreconstructed face), on bare CoSi₂(111), ending in a Si–Co–Si trilayer", "what_changes": "the halogen X", "about": "These values are gathered from the members' own records, and the series may have further members that aren't given here. A pair of members is compared in the methods that have both. The methods disagree on it if two put it in opposite orders, each by more than any stated margin, and it's otherwise too close to tell if one is within that margin. Signs are counted likewise. A percentage is null where the mean size is within the margin. Agreement between methods doesn't show that they're right.", "quantities": [{"quantity": "the mean energy of 1/2 X₂(g) → X(surface), in eV", "methods_and_checks": ["r²SCAN+rVV10, on the lowest structures that a search on learned potentials and DFT's relaxations found. A mean or a change counts from the starting surface. RPBE and rev-vdW-DF2 are single points on the r²SCAN+rVV10 structures and lattice, and of those only rev-vdW-DF2 has dispersion. The cell keeps the untreated lattice, so a modified layer can be strained. Energies have no zero-point, thermal or spin–orbit terms, and none is a barrier. These values haven't been checked against measurements."], "members": [{"member": "F", "note": "Back bonds broken in the cell: 12. Added atoms that lie beneath a neighbour: 0. Atoms other than H, N, O, S and halogens that lie over 1.2 Å from the starting places that they best match: 3 Co (up to 2.7 Å) and 3 Si (up to 1.7 Å). New bonds among the surface's own atoms: 12 Co–Si.", "r²SCAN+rVV10": -4.29, "RPBE": -3.73, "rev-vdW-DF2": -4.01}, {"member": "Cl", "note": "Back bonds broken in the cell: 9. Added atoms that lie beneath a neighbour: 0. Atoms other than H, N, O, S and halogens that lie over 1.2 Å from the starting places that they best match: 3 Si (up to 4.9 Å; 3 lifted by over 1.5 Å, and at most 4.1). New bonds among the surface's own atoms: 3 Si–Si.", "r²SCAN+rVV10": -1.89, "RPBE": -1.38, "rev-vdW-DF2": -1.7}, {"member": "Br", "note": "Back bonds broken in the cell: 9. Added atoms that lie beneath a neighbour: 0. Atoms other than H, N, O, S and halogens that lie over 1.2 Å from the starting places that they best match: 3 Si (up to 4.9 Å; 3 lifted by over 1.5 Å, and at most 4.4). New bonds among the surface's own atoms: 3 Si–Si.", "r²SCAN+rVV10": -1.49, "RPBE": -0.92, "rev-vdW-DF2": -1.32}, {"member": "I", "note": "Back bonds broken in the cell: 12. Added atoms that lie beneath a neighbour: 2. Atoms other than H, N, O, S and halogens that lie over 1.2 Å from the starting places that they best match: 1 Co (up to 2.8 Å) and 3 Si (up to 6.4 Å; 3 lifted by over 1.5 Å, and at most 5.8). New bonds among the surface's own atoms: 1 Co–Si and 1 Si–Si. DFT also reached a lower structure, which doesn't count, as I had come off it. The lowest that doesn't count lies 0.36 eV a cell below this one (3% of the first reaction's size). Its own record lists a doubt.", "r²SCAN+rVV10": -0.81, "RPBE": -0.25, "rev-vdW-DF2": -0.71}], "agreement": {"margin": 0.03, "all methods": {"on_each_member's_sign": {"agree": 4, "disagree": 0}, "on_each_pair's_order": {"agree": 6, "disagree": 0}}, "RPBE against r²SCAN+rVV10": {"on_each_member's_sign": {"agree": 4, "disagree": 0}, "on_each_pair's_order": {"agree": 6, "disagree": 0}, "mean_difference": 0.55, "mean_absolute_difference_as_percent_of_the_mean_size": 25.9, "mean_absolute_difference_in_changes_between_members_as_percent_of_their_mean_size": 1.7}, "rev-vdW-DF2 against r²SCAN+rVV10": {"on_each_member's_sign": {"agree": 4, "disagree": 0}, "on_each_pair's_order": {"agree": 6, "disagree": 0}, "mean_difference": 0.185, "mean_absolute_difference_as_percent_of_the_mean_size": 8.7, "mean_absolute_difference_in_changes_between_members_as_percent_of_their_mean_size": 5.2}}}, {"quantity": "the change of the work function, in eV", "methods_and_checks": ["r²SCAN+rVV10, on the lowest structures that a search on learned potentials and DFT's relaxations found. A mean or a change counts from the starting surface. RPBE and rev-vdW-DF2 are single points on the r²SCAN+rVV10 structures and lattice, and of those only rev-vdW-DF2 has dispersion. The cell keeps the untreated lattice, so a modified layer can be strained. Energies have no zero-point, thermal or spin–orbit terms, and none is a barrier. These values haven't been checked against measurements. A rebuilt layer's shift of levels depends on the structure that its search ended in, which all the methods share. In 76 such layers a second search moved it by a mean 22% (0.24 eV) in r²SCAN+rVV10, and by up to 2 eV, with a change of sign. It moved 78 plain overlayers' shifts by a mean 4%, and seven of those by 0.05 to 0.5 eV."], "members": [{"member": "F", "r²SCAN+rVV10": 1.46, "RPBE": 1.46, "rev-vdW-DF2": 1.5}, {"member": "Cl", "r²SCAN+rVV10": 0.01, "RPBE": 0.1, "rev-vdW-DF2": 0.11}, {"member": "Br", "r²SCAN+rVV10": -0.32, "RPBE": -0.25, "rev-vdW-DF2": -0.22}, {"member": "I", "note": "Its own record lists a doubt.", "r²SCAN+rVV10": 0.07, "RPBE": 0.13, "rev-vdW-DF2": 0.14}], "agreement": {"margin": 0.03, "all methods": {"on_each_member's_sign": {"agree": 3, "disagree": 0, "too_close_to_tell": 1}, "on_each_pair's_order": {"agree": 5, "disagree": 0, "too_close_to_tell": 1}}, "RPBE against r²SCAN+rVV10": {"on_each_member's_sign": {"agree": 3, "disagree": 0, "too_close_to_tell": 1}, "on_each_pair's_order": {"agree": 5, "disagree": 0, "too_close_to_tell": 1}, "mean_difference": 0.055, "mean_absolute_difference_as_percent_of_the_mean_size": 11.8, "mean_absolute_difference_in_changes_between_members_as_percent_of_their_mean_size": 5.2}, "rev-vdW-DF2 against r²SCAN+rVV10": {"on_each_member's_sign": {"agree": 3, "disagree": 0, "too_close_to_tell": 1}, "on_each_pair's_order": {"agree": 5, "disagree": 0, "too_close_to_tell": 1}, "mean_difference": 0.0775, "mean_absolute_difference_as_percent_of_the_mean_size": 16.7, "mean_absolute_difference_in_changes_between_members_as_percent_of_their_mean_size": 3.9}}}, {"quantity": "the energy to take off CoX₃(g), in eV", "methods_and_checks": ["r²SCAN+rVV10. Each value is one local removal from the lowest structure that a search found, with ligands from within 5 Å. What stays behind was only relaxed, so a value is an upper bound, and can jump by several eV between members with the atom that was within reach and how well its hole heals. All the methods share those structures, so their agreement doesn't make such a jump a trend in etching. None has been checked against a measurement. RPBE and rev-vdW-DF2 are single points on the r²SCAN+rVV10 structures and lattice, and of those only rev-vdW-DF2 has dispersion. The cell keeps the untreated lattice, so a modified layer can be strained. Energies have no zero-point, thermal or spin–orbit terms, and none is a barrier."], "members": [{"member": "F", "note": "Bonds cut: 7 Co–Si and 3 Si–F. It had none of its 3 ligands, and took 3 from other atoms.", "r²SCAN+rVV10": 7.3, "RPBE": 5.62, "rev-vdW-DF2": 7.41}, {"member": "Cl", "note": "Bonds cut: 6 Co–Si, 2 Co–Cl and 2 Si–Cl. It had 1 of its 3 ligands, and took 2 from other atoms. With the rest in its lowest known form it would be 4.71 eV in r²SCAN+rVV10.", "r²SCAN+rVV10": 5.18, "RPBE": 3.12, "rev-vdW-DF2": 5.33}, {"member": "Br", "note": "Bonds cut: 6 Co–Si, 1 Co–Br and 3 Si–Br. It had 1 of its 3 ligands, but by the net change it left 1 of those behind, and took 3 from other atoms.", "r²SCAN+rVV10": 4.78, "RPBE": 2.46, "rev-vdW-DF2": 4.82}, {"member": "I", "note": "Bonds cut: 3 Si–I, 3 Co–Si and 1 Co–I. It had 3 of its 3 ligands, but by the net change it left 1 of those behind, and took 1 from other atoms. Its own record lists a doubt.", "r²SCAN+rVV10": 2.02, "RPBE": -0.33, "rev-vdW-DF2": 2.14}], "agreement": {"margin": 0.03, "all methods": {"on_each_member's_sign": {"agree": 3, "disagree": 1}, "on_each_pair's_order": {"agree": 6, "disagree": 0}}, "RPBE against r²SCAN+rVV10": {"on_each_member's_sign": {"agree": 3, "disagree": 1}, "on_each_pair's_order": {"agree": 6, "disagree": 0}, "mean_difference": -2.1, "mean_absolute_difference_as_percent_of_the_mean_size": 43.6, "mean_absolute_difference_in_changes_between_members_as_percent_of_their_mean_size": 14.0}, "rev-vdW-DF2 against r²SCAN+rVV10": {"on_each_member's_sign": {"agree": 4, "disagree": 0}, "on_each_pair's_order": {"agree": 6, "disagree": 0}, "mean_difference": 0.105, "mean_absolute_difference_as_percent_of_the_mean_size": 2.2, "mean_absolute_difference_in_changes_between_members_as_percent_of_their_mean_size": 2.1}}}, {"quantity": "the energy to take off SiX₄(g), in eV", "methods_and_checks": ["r²SCAN+rVV10. Each value is one local removal from the lowest structure that a search found, with ligands from within 5 Å. What stays behind was only relaxed, so a value is an upper bound, and can jump by several eV between members with the atom that was within reach and how well its hole heals. All the methods share those structures, so their agreement doesn't make such a jump a trend in etching. None has been checked against a measurement. RPBE and rev-vdW-DF2 are single points on the r²SCAN+rVV10 structures and lattice, and of those only rev-vdW-DF2 has dispersion. The cell keeps the untreated lattice, so a modified layer can be strained. Energies have no zero-point, thermal or spin–orbit terms, and none is a barrier."], "members": [{"member": "F", "note": "Bonds cut: 1 Co–Si and 1 Si–F. It had 3 of its 4 ligands, and took 1 from other atoms.", "r²SCAN+rVV10": 0.7, "RPBE": -0.61, "rev-vdW-DF2": 0.5}, {"member": "Cl", "note": "Bonds cut: 1 Si–Si and 1 Si–Cl. It had 3 of its 4 ligands, and took 1 from other atoms.", "r²SCAN+rVV10": 0.8, "RPBE": -0.67, "rev-vdW-DF2": 0.69}, {"member": "Br", "note": "Bonds cut: 1 Si–Br and 1 Si–Si. It had 3 of its 4 ligands, and took 1 from other atoms.", "r²SCAN+rVV10": 0.45, "RPBE": -1.58, "rev-vdW-DF2": 0.21}, {"member": "I", "note": "Bonds cut: 1 Co–Si and 3 Si–I. It had 3 of its 4 ligands, but by the net change it left 1 of those behind, and took 2 from other atoms. Its own record lists a doubt.", "r²SCAN+rVV10": -0.57, "RPBE": -2.61, "rev-vdW-DF2": -0.4}], "agreement": {"margin": 0.03, "all methods": {"on_each_member's_sign": {"agree": 1, "disagree": 3}, "on_each_pair's_order": {"agree": 5, "disagree": 1}}, "RPBE against r²SCAN+rVV10": {"on_each_member's_sign": {"agree": 1, "disagree": 3}, "on_each_pair's_order": {"agree": 5, "disagree": 1}, "mean_difference": -1.71, "mean_absolute_difference_as_percent_of_the_mean_size": 271.8, "mean_absolute_difference_in_changes_between_members_as_percent_of_their_mean_size": 63.1}, "rev-vdW-DF2 against r²SCAN+rVV10": {"on_each_member's_sign": {"agree": 4, "disagree": 0}, "on_each_pair's_order": {"agree": 6, "disagree": 0}, "mean_difference": -0.095, "mean_absolute_difference_as_percent_of_the_mean_size": 28.6, "mean_absolute_difference_in_changes_between_members_as_percent_of_their_mean_size": 30.3}}}, {"quantity": "the energy to take off Co(g), in eV", "methods_and_checks": ["r²SCAN+rVV10. Each value is one local removal from the lowest structure that a search found, with ligands from within 5 Å. What stays behind was only relaxed, so a value is an upper bound, and can jump by several eV between members with the atom that was within reach and how well its hole heals. All the methods share those structures, so their agreement doesn't make such a jump a trend in etching. None has been checked against a measurement. RPBE and rev-vdW-DF2 are single points on the r²SCAN+rVV10 structures and lattice, and of those only rev-vdW-DF2 has dispersion. The cell keeps the untreated lattice, so a modified layer can be strained. Energies have no zero-point, thermal or spin–orbit terms, and none is a barrier."], "members": [{"member": "Cl", "note": "Bonds cut: 6 Co–Si and 1 Co–Cl.", "r²SCAN+rVV10": 6.11, "RPBE": 5.58, "rev-vdW-DF2": 6.46}, {"member": "Br", "note": "Bonds cut: 6 Co–Si and 1 Co–Br.", "r²SCAN+rVV10": 6.13, "RPBE": 5.64, "rev-vdW-DF2": 6.48}, {"member": "I", "note": "Bonds cut: 3 Co–Si and 3 Co–I. Its own record lists a doubt.", "r²SCAN+rVV10": 3.99, "RPBE": 3.62, "rev-vdW-DF2": 4.45}], "agreement": {"margin": 0.03, "all methods": {"on_each_member's_sign": {"agree": 3, "disagree": 0}, "on_each_pair's_order": {"agree": 2, "disagree": 0, "too_close_to_tell": 1}}, "RPBE against r²SCAN+rVV10": {"on_each_member's_sign": {"agree": 3, "disagree": 0}, "on_each_pair's_order": {"agree": 2, "disagree": 0, "too_close_to_tell": 1}, "mean_difference": -0.463, "mean_absolute_difference_as_percent_of_the_mean_size": 8.6, "mean_absolute_difference_in_changes_between_members_as_percent_of_their_mean_size": 7.5}, "rev-vdW-DF2 against r²SCAN+rVV10": {"on_each_member's_sign": {"agree": 3, "disagree": 0}, "on_each_pair's_order": {"agree": 2, "disagree": 0, "too_close_to_tell": 1}, "mean_difference": 0.387, "mean_absolute_difference_as_percent_of_the_mean_size": 7.1, "mean_absolute_difference_in_changes_between_members_as_percent_of_their_mean_size": 5.1}}}]}